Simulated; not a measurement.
{"formula": "Li3Mg2OsO6", "space_group": "C2/m", "property": "altermagnetism and spin splitting", "method": {"name": "r²SCAN", "program": "dft", "known_error": "Its classing of a given order agreed with a second analysis for all 137 antiferromagnets in our tests, so it is as sure as the calculated order and structure."}, "notes": ["These values belong to the calculated collinear order, which may well not be the real one, and another order would have others.", "The values leave out spin–orbit coupling.", "The remaining notes are on the crystal's structure and ground state.", "With spin–orbit coupling a gap in r²SCAN is usually too narrow, so it needn't be nearer the real one than the gap without.", "The magnetic orders were compared without spin–orbit coupling, which is strong on Os, and can change which is lowest.", "r²SCAN can choose the wrong magnetic order, or give one to a crystal that really has none."], "caution": "The crystal's structure or ground state is in some doubt; see the notes after the results.", "values": {"is_altermagnet": false, "largest_spin_moment_within_a_sphere_μB": 1.41}, "structure": {"cell": {"a": 5.15, "b": 8.916, "c": 5.115, "beta": 109.71}, "sites": [["Li", "2a", 0, 0, 0], ["Li", "4g", 0, 0.336, 0], ["Mg", "4h", 0, 0.1667, 0.5], ["Os", "2d", 0, 0.5, 0.5], ["O", "4i", 0.2574, 0, 0.7283], ["O", "8j", 0.236, 0.3406, 0.7307]], "relaxed_in": "r²SCAN", "starting_structure": "a calculated one from the Open Quantum Materials Database"}, "ground_state": {"method": "r²SCAN", "program": "dft", "energy_above_hull_meV_per_atom": 3, "magnetic_order": "antiferromagnetic"}, "notes_on_the_results": {"notes": ["In the calculated order, spins are opposed in all of the Os–Os pairs at 5.12 Å and in 2/3 at 5.15 Å. The real crystal's pattern can be another.", "It isn't an altermagnet, since a translation takes one spin's atoms to the other's, which makes the two spins' bands the same at every k-point. None of the orders that were searched is one.", "The remaining notes are on the crystal's structure and ground state.", "A non-collinear magnetic order, of which none was calculated, is likely to be lower.", "Without a U, the gap in r²SCAN of a compound with moments on an open d shell can be several times too narrow."]}}